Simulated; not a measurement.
{"formula": "Sr(OH)I·4H2O", "space_group": "P-1", "property": "refractive index and optical absorption", "method": {"name": "r²SCAN+rVV10 by independent particles, moved to HSE06's gap, without excitons, local fields, phonons or spin–orbit coupling", "program": "dft", "known_error": "In our tests on 54 crystals with direct gaps over 1.2 eV, it missed the refractive index measured below the gap by 3% on average, while Abbe numbers were about a quarter too high, and absorption near the edge was often only half the measured."}, "notes": ["Local fields would lower the index and the absorption most for light polarised perpendicular to its layers. In our tests on four layered semiconductors, that index less the one within the layers was 0.2 to 0.6 too high, so a large birefringence may be half the real one, and a small one many times too small or of the wrong sign. If p, d or f levels of I form a band edge, spin–orbit coupling mixes them, which can shrink the spread between polarisations.", "The remaining notes are on the crystal's structure and ground state.", "The gap in r²SCAN+rVV10 is typically 20 to 30% too narrow, by our tests.", "With spin–orbit coupling a gap in r²SCAN+rVV10 is usually too narrow, so it needn't be nearer the real one than the gap without."], "caution": "Some of these results are doubtful; see the notes after them.", "structure": {"cell": {"a": 5.931, "b": 7.709, "c": 8.035, "alpha": 89.97, "beta": 91.91, "gamma": 107.52}, "sites": [["Sr", "2i", 0.1734, 0.2833, 0.0307], ["O", "2i", 0.1395, 0.5669, 0.851], ["O", "2i", 0.1733, 0.9937, 0.8505], ["O", "2i", 0.2018, 0.8207, 0.1743], ["O", "2i", 0.4528, 0.5909, 0.1555], ["O", "2i", 0.4804, 0.1527, 0.1702], ["H", "2i", 0.0981, 0.5363, 0.7343], ["H", "2i", 0.1429, 0.8073, 0.2873], ["H", "2i", 0.1383, 0.0169, 0.735], ["H", "2i", 0.2906, 0.6717, 0.8474], ["H", "2i", 0.3111, 0.9505, 0.1684], ["H", "2i", 0.3125, 0.9443, 0.8438], ["H", "2i", 0.3625, 0.6804, 0.1632], ["H", "2i", 0.4644, 0.1731, 0.2878], ["H", "2i", 0.4855, 0.4144, 0.7311], ["I", "2i", 0.1668, 0.2848, 0.4903]], "relaxed_in": "r²SCAN+rVV10", "starting_structure": "a guess, made by putting other elements into another crystal's structure, and relaxing or resizing it with learned potentials"}, "values": {"refractive_index_at_long_wavelengths": 1.67, "electronic_permittivity": 2.79, "refractive_index_at_589_nm": 1.7, "refractive_index_at_589_nm_by_polarisation": {"at 44° from a": 1.69, "nearly perpendicular to the ac plane": 1.69, "at 41° from c": 1.71}, "birefringence_at_long_wavelengths": 0.02, "birefringence_at_589_nm": 0.022, "abbe_number": 36, "onset_of_direct_absorption_at_1_per_μm_eV": 4.7, "onset_above_band_gap_eV": 0.09, "onset_of_direct_absorption_at_10_per_μm_eV": 5.78, "direct_absorption_at_589_nm_per_μm": 0, "efficiency_of_an_ideal_solar_cell_0.5_μm_thick_by_direct_absorption_percent": 0.0}, "ground_state": {"method": "r²SCAN+rVV10", "program": "dft", "energy_above_hull_meV_per_atom": 0, "magnetic_order": "none"}, "notes_on_the_results": {"notes": ["Every transition is moved up by 0.69 eV, which makes the least direct gap 4.62 eV, as in HSE06. That is also its band gap, to within 0.02 eV.", "The transition across r²SCAN+rVV10's least direct gap, at Γ, is allowed: its Kane energy 2|p|²/m is 1.57 eV, as a mean over polarisations.", "Some polarisation reaches 1 per μm at 4.63 eV, and at 5.73 eV all of them do, a spread of 1.10 eV. The first polarisation lies nearly perpendicular to the ac plane and the last perpendicular to the ab plane, 89° apart.", "Up to 12 eV, the mean ε₂, smoothed by 0.1 eV, has a peak of 4.7 at 7.9 eV.", "Spin–orbit coupling, which is left out, narrows the least direct gap by 0.16 eV, and may move the onsets by as much.", "The onsets share the error of HSE06's gap. In our tests on crystals other than halides to which it gave 4 to 6 eV, HSE06 missed 14 measured band gaps by 0.4 eV on average, nearly always too narrow, and 28 edges of absorption by as much, either way."]}, "run_times": {"this_property": ["HSE06 single point with band energies (32 atoms, 24 k-points, bands at 5 k-points): 56 s on 16 vCPUs (Intel Xeon).", "r²SCAN+rVV10 single point with independent-particle optics (32 atoms, 48 k-points, 24-point k-mesh for the optics, 158 bands, k·p interpolation between the k-points): 50 s on 16 vCPUs (Intel Xeon).", "r²SCAN+rVV10 single point with independent-particle optics (32 atoms, 48 k-points, 1 k-point for the optics, 61 empty bands): 21 s on 16 vCPUs (Intel Xeon).", "Together these used 34 vCPU-minutes."]}}